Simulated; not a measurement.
{"film": "amorphous In–Ga–Zn oxide (In:Ga:Zn = 2:2:1)", "defect": "one added H", "series": "Added H atoms in amorphous In–Ga–Zn oxide (In:Ga:Zn = 2:2:1), from site to site", "method": "Plane-wave PAW DFT in our DFT code, at the one k-point (¼, ¼, ¼) and at the film's own fixed lattice. r²SCAN found the structures, with the middle of a smooth cutoff at 330 eV in the searches and then at 540 eV. HSE06, DD-PBE0 and HISS are single points at those structures, at 510 eV. DD-PBE0 has 1/ε∞ = 0.278 of exact exchange, by the film's calculated ε∞, and HISS is a double range-separated hybrid. An even number of electrons was relaxed without spin, and then tested for a lower magnetic state in r²SCAN, but in the hybrids only at saddles with a narrow gap. \"HSE06, relaxed\" is no single point, but has each structure converged again in HSE06. At each charge DFT relaxed starting structures about the site, and for a full shell that stayed there a learned potential proposed more. The lowest form at the site was taken, which needn't be the lowest in the cell. Where hops were searched, it then settled, step by step, into any lower minimum that it reaches with its electrons kept, either over less than 0.2 eV or, if that minimum is no hop away, by a way no higher than its lowest hop. Values are for the settled form unless they say otherwise. H was searched throughout one sphere, of radius 3.5 Å about an O, so its forms lie at different places. At +1 it's a hydroxyl. At −1 it was searched as H⁻ on metal, and separately as a hydroxyl beside two electrons that metals trap within 4.2 Å of the H, and a level takes the lower of those in each method unless it says otherwise. That second search mostly began by drawing two metals together as the O between them made way. It had no learned potential, hops or settling, so how fast its form arises is unknown, and charge 0 wasn't started from it. A hop moves an O or H by over 1.5 Å to another site, or changes what an H is bonded to. It keeps any trapped electrons at every minimum and saddle on its way, and in r²SCAN has a barrier back of at least 0.15 eV. Its barrier is r²SCAN's highest saddle over the start, with no zero-point energy or correction for images. Where it has several, those within 0.1 eV of that one were tested too, and some lower ones, as where its prefactor is large. Its rate adds the waiting time over any of them that lengthens the wait by a quarter or more in some method. An untested one may still be the slowest. A rate is along that one way, and counts no time in any minimum but the start. A hop's end may fall further. A single hop may be undone, so these aren't the activation energies of diffusion. Climbing-image nudged elastic bands (NEBs) ran towards the likeliest neighbouring minima. A saddle was sought at each hump, and any that converged was relaxed down both sides, until saddles, or NEBs with no hump, joined the two ends, or a few rounds had run. The lowest hops found are given, with each sort of end in turn. Rates are from harmonic transition-state theory with quantum modes and no thermal expansion, times Skodje and Truhlar's tunnelling factor for a parabolic barrier. A prefactor is one saddle's rate divided by exp(−barrier/kT), so it includes the zero-point energy, which the barrier leaves out. Every method's rate has r²SCAN's prefactor, in which any other mode within 15 cm⁻¹ of zero counts as 15. The modes are the whole cell's, at the lower cutoff. Structures and charges are r²SCAN's. In, Ga and Zn count as bonded to O within 2.65, 2.35 and 2.5 Å, and to H within 2.45, 2.2 and 2.25. A bond to O is broken or made if it passes that by 0.15 Å on both sides. Coordinates are in Å from the O, the vacant site, the H or the middle of two H.", "film's_making": "The film is modelled by 8 cubic, periodic and stoichiometric cells of 168 atoms, with no surface and no hydrogen of their own. A learned potential cooled each from a melt, at 10 K/ps from 1,900 to 700 K, at no pressure. r²SCAN relaxed the cells to zero pressure, though a cube keeps a shear stress of about 1 GPa, and aged them: it put a vacancy (neutral, and +2) or a proton at each O, or a hydride beside each metal atom, relaxed, undid that and relaxed again, and kept any form that was over 0.04 eV lower with no O–O or metal–metal bond. A wider search can still find lower ones. A sputtered or ALD film isn't made so, and its structure may differ.", "known_errors": "At 34 sites r²SCAN's search was repeated with twice the effort and another seed. Of their 50 lowest barriers, 37 stayed within 0.05 eV. The rest moved by a median of 24%, and three several-fold, mostly as the defect began in another form. At the full cutoff and with opposite finite differences, 12 hops' r²SCAN prefactors moved by 0.08 of a decade (root mean square; 20%), but the harmonic approximation itself wasn't tested. Converged again in cells eight times as large, in r²SCAN at the lower cutoff, 61 barriers moved by 0.10 eV (root mean square; 12% of their mean), and most where the defect rearranges the film widely. Nine more had saddles whose filled level lay over r²SCAN's conduction edge or within 0.3 eV of it, and at least four of those ionised. Even with their electrons kept at the defect, the nine fell by 25% on average (17% in HSE06 at those structures), and two by over 75%. At the same structures, 31 r²SCAN barriers differed in VASP by 0.05 eV (root mean square; 6%). Against the RPA at the same structures, 36 barriers of defects with H were on average 12% lower in r²SCAN, and 7 to 8% in HSE06 and DD-PBE0, while HISS's scattered by 12%. For 24 of bare vacancies, the root mean square difference was 5% in HSE06 and DD-PBE0, 10% in r²SCAN and 14% in HISS. ", "lab_check": "We found no measurement of single hops in a film, or of H⁻'s, so only H⁺'s long-range diffusion was tested. For H⁺ in crystalline In₂O₃, HSE06's diffusivity at 450 °C was 6 times the measured one, within our bar of 30 times, but its activation energy was 44% (0.21 eV) too high, which misses our bar of 25%. In amorphous InGaZnO₄, HSE06's diffusivity (a geometric mean of eight cells) was off from four measured ones by a factor of 12 (from the logarithms' root mean square), within the bar of 30, being about 12 times too low at 100 °C and 19 times too high at 400. Its activation energy was 54% (0.44 eV) over the slope through those four, which misses the bar of 25%, and the other methods' were 46 to 68% over. The search was widened after the first comparison, in which HSE06 had a factor of 14 and 61%. The four are from one study, by way of a later paper's figure, of films rich in H whose ratio we took to be 1:1:1, and don't lie on one line: deuterium's slope up to 200 °C is 0.89 eV, and H's from 300 °C is 1.29. In crystalline ZnO, where we set no bar as measured slopes disagree, HSE06's diffusivity at 300 °C was about 85 times two measured ones, which traps may lower. Models of films' anneals and transistors' drift that were built on like calculations have missed their tests against measurements.", "cell": {"atoms": "In28 Ga28 Zn14 O98", "side_Å": 12.9, "film's_density_g/cm³": 5.88}, "site": "cell 2, site 91, an O that was chosen at random, apart from its cell's others", "charges": [{"charge": "+1", "start": {"hydrogen_is": "a hydroxyl", "hydrogen": [{"nearest_O_Å": 0.976, "next_O_Å": 2.23, "between_those_O_Å": 2.98, "nearest_O's_metals": "Ga at 1.96 Å (5 O), In at 2.37 Å (5 O), In at 2.40 Å (6 O)", "Bader_charge_e": 0.61}]}, "search": "16 relaxations at neighbouring places, 47 NEBs and 65 saddles", "hops": [{"hop": "the proton moves to another O", "saddles_on_the_way": 1, "H_moves_Å": [1.26], "film's_change": {"furthest_move": "O by 0.86 Å", "move_over_0.5_Å": "1 O", "bonds_made": "1 Ga–O"}, "saddle": {"its_unstable_mode_moves_most": "H", "hydrogen": [{"nearest_O_Å": 1.225, "next_O_Å": 1.25, "between_those_O_Å": 2.46, "nearest_O's_metals": "Ga at 1.90 Å (5 O), Zn at 2.04 Å (5 O), In at 2.41 Å (5 O)", "Bader_charge_e": 0.61}], "atoms_within_3.5_Å_of_the_moving_H_xyz": "H 0.00 0.00 0.00; O 0.98 0.54 -0.49; O -1.13 -0.33 0.42; Ga -1.44 1.37 1.12; Ga 0.57 2.23 -1.25; O -0.36 -2.21 -1.50; In -2.04 -1.04 -1.44; In 1.45 -1.36 -1.90; Zn 2.66 0.67 0.66; O -1.10 2.66 -0.16; O 2.48 -1.67 -0.11; O 0.29 -0.99 2.83; O -0.27 1.93 2.43; O -0.50 1.99 -2.72; Ga 0.84 0.72 3.30", "imaginary_wavenumber_cm⁻¹": 944}, "end": {"hydrogen_is": "a hydroxyl", "hydrogen": [{"nearest_O_Å": 0.982, "next_O_Å": 2.03, "between_those_O_Å": 2.97, "nearest_O's_metals": "Ga at 1.93 Å (5 O), Zn at 2.04 Å (4 O), In at 2.60 Å (5 O)", "Bader_charge_e": 0.6}]}, "end_over_the_start_eV": {"r²SCAN": 0.04, "HSE06": 0.05, "DD-PBE0": 0.05, "HISS": 0.07, "HSE06, relaxed": 0.05}, "barrier_eV": {"r²SCAN": 0.34, "HSE06": 0.38, "DD-PBE0": 0.4, "HISS": 0.49, "HSE06, relaxed": 0.35}, "barrier's_range_across_methods": {"eV": 0.16, "percent_of_their_mean": 40}, "zero-point_change_eV": -0.14, "rates": {"100 °C": {"prefactor_THz": 460.0, "log10_of_the_rate_per_second": {"r²SCAN": 10.1, "HSE06": 9.6, "DD-PBE0": 9.2, "HISS": 8.0, "HSE06, relaxed": 10.0}, "range_in_decades": 2.1, "H's_rate_over_D's": 5.0}, "250 °C": {"prefactor_THz": 120.0, "log10_of_the_rate_per_second": {"r²SCAN": 10.8, "HSE06": 10.4, "DD-PBE0": 10.2, "HISS": 9.3, "HSE06, relaxed": 10.7}, "range_in_decades": 1.5, "H's_rate_over_D's": 3.1}, "400 °C": {"prefactor_THz": 59.0, "log10_of_the_rate_per_second": {"r²SCAN": 11.2, "HSE06": 11.0, "DD-PBE0": 10.8, "HISS": 10.1, "HSE06, relaxed": 11.2}, "range_in_decades": 1.2, "H's_rate_over_D's": 2.5}}}, {"hop": "the proton moves to another O", "saddles_on_the_way": 2, "H_moves_Å": [2.0], "film's_change": {"furthest_move": "O by 1.18 Å", "move_over_0.5_Å": "2 O, 1 Ga and 1 In", "bonds_broken": "1 In–O and 2 Ga–O", "bonds_made": "1 In–O and 1 Ga–O"}, "saddle": {"its_unstable_mode_moves_most": "H", "hydrogen": [{"nearest_O_Å": 1.155, "next_O_Å": 1.29, "between_those_O_Å": 2.43, "nearest_O's_metals": "Ga at 1.85 Å (4 O), Ga at 1.87 Å (4 O)", "Bader_charge_e": 0.63}], "atoms_within_3.5_Å_of_the_moving_H_xyz": "H 0.00 0.00 0.00; O 0.70 -0.05 0.92; O -1.00 0.01 -0.81; In -1.23 -1.99 0.22; Ga -1.24 1.97 -0.86; Ga 1.14 1.67 1.50; O -0.15 2.63 0.60; Ga 1.38 -1.43 1.94; O 1.29 1.61 -1.99; O 0.34 -3.03 -0.73; O -2.74 -1.08 1.47; O -0.22 -2.33 2.32; O 2.79 -0.83 -1.70; O -1.36 0.64 3.05; O 2.88 1.65 0.88", "imaginary_wavenumber_cm⁻¹": 600}, "end": {"hydrogen_is": "a hydroxyl", "hydrogen": [{"nearest_O_Å": 0.978, "next_O_Å": 2.28, "between_those_O_Å": 3.23, "nearest_O's_metals": "Ga at 1.91 Å (4 O), Ga at 1.95 Å (4 O)", "Bader_charge_e": 0.61}]}, "end_over_the_start_eV": {"r²SCAN": 0.19, "HSE06": 0.13, "DD-PBE0": 0.11, "HISS": 0.05, "HSE06, relaxed": 0.13}, "barrier_eV": {"r²SCAN": 0.37, "HSE06": 0.29, "DD-PBE0": 0.28, "HISS": 0.22, "HSE06, relaxed": 0.28}, "barrier's_range_across_methods": {"eV": 0.15, "percent_of_their_mean": 52}, "zero-point_change_eV": -0.09, "other_saddles_that_slow_it": [{"over_r²SCAN's_highest_eV": {"r²SCAN": -0.17, "HSE06": -0.11, "DD-PBE0": -0.11, "HISS": -0.07}, "imaginary_wavenumber_cm⁻¹": 51, "zero-point_change_eV": 0.0, "prefactor_THz": {"100 °C": 0.81, "250 °C": 0.83, "400 °C": 0.84}}], "rates": {"100 °C": {"prefactor_THz": 42.0, "log10_of_the_rate_per_second": {"r²SCAN": 8.5, "HSE06": 9.3, "DD-PBE0": 9.4, "HISS": 9.8, "HSE06, relaxed": 9.5}, "range_in_decades": 1.3, "H's_rate_over_D's": 3.3}, "250 °C": {"prefactor_THz": 15.0, "log10_of_the_rate_per_second": {"r²SCAN": 9.4, "HSE06": 10.0, "DD-PBE0": 10.1, "HISS": 10.4, "HSE06, relaxed": 10.1}, "range_in_decades": 0.9, "H's_rate_over_D's": 2.2}, "400 °C": {"prefactor_THz": 8.7, "log10_of_the_rate_per_second": {"r²SCAN": 10.0, "HSE06": 10.4, "DD-PBE0": 10.4, "HISS": 10.7, "HSE06, relaxed": 10.5}, "range_in_decades": 0.7, "H's_rate_over_D's": 1.7}}, "notes": ["Its rates, and H's over D's (in r²SCAN), count the other saddle given too, while the barrier and the prefactor beside them are those of r²SCAN's highest alone. A height over it is from single points at both saddles, as the search left them, with spin tested only at a narrow gap. Relaxed HSE06 takes HSE06's."]}, {"hop": "the proton moves to another O", "saddles_on_the_way": 4, "H_moves_Å": [3.15], "film's_change": {"furthest_move": "O by 1.10 Å", "move_over_0.5_Å": "3 O and 2 Ga", "bonds_broken": "2 In–O and 2 Ga–O", "bonds_made": "1 In–O and 3 Ga–O"}, "saddle": {"its_unstable_mode_moves_most": "H", "hydrogen": [{"nearest_O_Å": 1.175, "next_O_Å": 1.27, "between_those_O_Å": 2.38, "nearest_O's_metals": "Ga at 1.93 Å (4 O), In at 2.24 Å (5 O), In at 2.34 Å (6 O)", "Bader_charge_e": 0.62}], "atoms_within_3.5_Å_of_the_moving_H_xyz": "H 0.00 0.00 0.00; O 0.86 -0.65 -0.47; O -0.47 1.01 0.60; Ga 1.87 0.98 -0.27; In -0.54 0.29 2.52; O -0.28 -1.87 2.10; In 0.44 -1.25 -2.59; O -0.67 0.47 -2.83; O -2.71 -0.81 -0.90; In 1.30 -2.56 0.82; In -2.29 1.11 -1.68; O 1.56 2.47 -1.31; O 2.48 1.69 1.31; In -1.60 2.87 0.65", "imaginary_wavenumber_cm⁻¹": 798}, "end": {"hydrogen_is": "a hydroxyl", "hydrogen": [{"nearest_O_Å": 0.975, "next_O_Å": 2.02, "between_those_O_Å": 2.63, "nearest_O's_metals": "In at 2.11 Å (5 O), In at 2.24 Å (6 O)", "Bader_charge_e": 0.6}]}, "end_over_the_start_eV": {"r²SCAN": 0.28, "HSE06": 0.24, "DD-PBE0": 0.25, "HISS": 0.25, "HSE06, relaxed": 0.24}, "barrier_eV": {"r²SCAN": 0.56, "HSE06": 0.54, "DD-PBE0": 0.56, "HISS": 0.62, "HSE06, relaxed": 0.54}, "barrier's_range_across_methods": {"eV": 0.08, "percent_of_their_mean": 14}, "zero-point_change_eV": -0.13, "other_saddles_that_slow_it": [{"over_r²SCAN's_highest_eV": {"r²SCAN": -0.02, "HSE06": -0.21, "DD-PBE0": -0.28, "HISS": -0.54}, "imaginary_wavenumber_cm⁻¹": 47, "zero-point_change_eV": 0.07, "prefactor_THz": {"100 °C": 0.19, "250 °C": 0.28, "400 °C": 0.33}}], "rates": {"100 °C": {"prefactor_THz": 290.0, "log10_of_the_rate_per_second": {"r²SCAN": 3.9, "HSE06": 6.7, "DD-PBE0": 6.8, "HISS": 6.1, "HSE06, relaxed": 6.7}, "range_in_decades": 2.8, "H's_rate_over_D's": 1.1}, "250 °C": {"prefactor_THz": 88.0, "log10_of_the_rate_per_second": {"r²SCAN": 6.2, "HSE06": 8.1, "DD-PBE0": 8.3, "HISS": 8.0, "HSE06, relaxed": 8.2}, "range_in_decades": 2.1, "H's_rate_over_D's": 1.1}, "400 °C": {"prefactor_THz": 47.0, "log10_of_the_rate_per_second": {"r²SCAN": 7.4, "HSE06": 8.9, "DD-PBE0": 9.1, "HISS": 9.0, "HSE06, relaxed": 9.0}, "range_in_decades": 1.7, "H's_rate_over_D's": 1.1}}, "notes": ["Its rates, and H's over D's (in r²SCAN), count the other saddle given too, while the barrier and the prefactor beside them are those of r²SCAN's highest alone. A height over it is from single points at both saddles, as the search left them, with spin tested only at a narrow gap. Relaxed HSE06 takes HSE06's."]}]}, {"charge": "−1", "start": {"hydrogen_is": "H on metal", "hydrogen": [{"nearest_O_Å": 2.415, "its_metals": "Zn at 1.61 Å (3 O), In at 2.11 Å (5 O)", "Bader_charge_e": -0.45}]}, "search": "42 relaxations at neighbouring places, 22 NEBs and 27 saddles, after pooling with another search in this cell", "ionising": "It can give electrons to the conduction band, as it becomes a hydroxyl. In r²SCAN the lowest such way found has its top 0.98 eV over the start. That is only an upper bound, and has no rate, since the band lies well over its true edge at this k-point.", "hops": [{"hop": "H moves among the metals", "saddles_on_the_way": 4, "at_the_highest": "a rearrangement on the way", "H_moves_Å": [4.56], "film's_change": {"furthest_move": "O by 1.75 Å", "move_over_0.5_Å": "8 O, 2 Zn, 1 Ga and 1 In", "bonds_broken": "3 In–O, 2 Ga–O and 2 Zn–O", "bonds_made": "4 In–O, 1 Ga–O and 3 Zn–O"}, "saddle": {"its_unstable_mode_moves_most": "O", "hydrogen": [{"nearest_O_Å": 2.456, "its_metals": "Zn at 1.63 Å (2 O), In at 1.97 Å (5 O)", "Bader_charge_e": -0.43}], "moving_O's_metals": "In at 2.10 Å (5 O), In at 2.19 Å (5 O), In at 2.25 Å (5 O)", "atoms_within_3.5_Å_of_the_moving_O_xyz": "O 0.00 0.00 0.00; In -1.56 1.39 0.16; In 2.01 0.16 -0.84; In 0.20 -2.23 0.24; Ga 0.96 1.27 1.98; H 0.99 -0.56 -2.36; O 2.47 0.67 1.17; Zn -0.58 -0.43 -2.77; O 0.06 2.63 1.13; O 2.28 -1.83 0.01; O -1.35 -2.20 1.61; O -3.08 -0.16 0.08; O -0.35 0.49 3.09; O -0.34 -2.93 -1.68", "imaginary_wavenumber_cm⁻¹": 83}, "end": {"hydrogen_is": "H on metal", "hydrogen": [{"nearest_O_Å": 2.526, "its_metals": "In at 1.89 Å (5 O), In at 1.98 Å (5 O)", "Bader_charge_e": -0.47}]}, "end_over_the_start_eV": {"r²SCAN": -0.16, "HSE06": -0.3, "DD-PBE0": -0.33, "HISS": -0.42, "HSE06, relaxed": -0.3}, "barrier_eV": {"r²SCAN": 0.47, "HSE06": 0.48, "DD-PBE0": 0.52, "HISS": 0.69, "HSE06, relaxed": 0.48}, "barrier's_range_across_methods": {"eV": 0.22, "percent_of_their_mean": 42}, "zero-point_change_eV": -0.04, "other_saddles_that_slow_it": [{"over_r²SCAN's_highest_eV": {"r²SCAN": -0.02, "HSE06": -0.03, "DD-PBE0": -0.02, "HISS": 0.01}, "imaginary_wavenumber_cm⁻¹": 201, "zero-point_change_eV": -0.07, "prefactor_THz": {"100 °C": 33.0, "250 °C": 22.0, "400 °C": 18.0}}, {"over_r²SCAN's_highest_eV": {"r²SCAN": -0.06, "HSE06": -0.1, "DD-PBE0": -0.12, "HISS": -0.21}, "imaginary_wavenumber_cm⁻¹": 76, "zero-point_change_eV": -0.02, "prefactor_THz": {"100 °C": 6.9, "250 °C": 6.4, "400 °C": 6.2}}], "rates": {"100 °C": {"prefactor_THz": 27.0, "log10_of_the_rate_per_second": {"r²SCAN": 6.8, "HSE06": 6.7, "DD-PBE0": 6.3, "HISS": 3.8, "HSE06, relaxed": 6.7}, "range_in_decades": 3.0, "H's_rate_over_D's": 1.1}, "250 °C": {"prefactor_THz": 24.0, "log10_of_the_rate_per_second": {"r²SCAN": 8.4, "HSE06": 8.4, "DD-PBE0": 8.1, "HISS": 6.3, "HSE06, relaxed": 8.4}, "range_in_decades": 2.1, "H's_rate_over_D's": 1.1}, "400 °C": {"prefactor_THz": 23.0, "log10_of_the_rate_per_second": {"r²SCAN": 9.3, "HSE06": 9.3, "DD-PBE0": 9.1, "HISS": 7.8, "HSE06, relaxed": 9.3}, "range_in_decades": 1.6, "H's_rate_over_D's": 1.1}}, "notes": ["Its rates, and H's over D's (in r²SCAN), count the other saddles given too, while the barrier and the prefactor beside them are those of r²SCAN's highest alone. A height over it is from single points at both saddles, as the search left them, with spin tested only at a narrow gap. Relaxed HSE06 takes HSE06's."]}, {"hop": "H moves among the metals, but ends on the same ones", "saddles_on_the_way": 1, "H_moves_Å": [2.15], "film's_change": {"furthest_move": "O by 1.70 Å", "move_over_0.5_Å": "3 O, 2 Zn and 1 Ga", "bonds_broken": "1 Ga–O and 3 Zn–O", "bonds_made": "2 In–O and 5 Zn–O"}, "saddle": {"its_unstable_mode_moves_most": "O", "hydrogen": [{"nearest_O_Å": 2.49, "its_metals": "Zn at 1.58 Å (3 O), In at 2.13 Å (5 O)", "Bader_charge_e": -0.41}], "moving_O's_metals": "Ga at 1.76 Å (4 O), In at 2.04 Å (5 O)", "atoms_within_3.5_Å_of_the_moving_O_xyz": "O 0.00 0.00 0.00; Ga 1.51 0.83 0.34; In -0.79 -1.59 1.01; H -2.34 -0.14 0.86; O -1.73 -1.76 -1.04; Zn -2.04 0.25 -1.85; O 1.27 2.65 0.09; O 1.29 -1.99 1.93; O -0.57 1.29 -2.74; O 3.10 -0.13 -0.15; Zn -2.42 1.26 1.59; O 2.08 1.02 2.20", "imaginary_wavenumber_cm⁻¹": 63}, "end": {"hydrogen_is": "H on metal", "hydrogen": [{"nearest_O_Å": 2.422, "its_metals": "Zn at 1.66 Å (4 O), In at 2.23 Å (5 O)", "Bader_charge_e": -0.45}]}, "end_over_the_start_eV": {"r²SCAN": 0.51, "HSE06": 0.6, "DD-PBE0": 0.63, "HISS": 0.85, "HSE06, relaxed": 0.61}, "barrier_eV": {"r²SCAN": 0.72, "HSE06": 0.79, "DD-PBE0": 0.82, "HISS": 1.0, "HSE06, relaxed": 0.8}, "barrier's_range_across_methods": {"eV": 0.28, "percent_of_their_mean": 34}, "zero-point_change_eV": -0.04, "rates": {"100 °C": {"prefactor_THz": 9.0, "log10_of_the_rate_per_second": {"r²SCAN": 3.2, "HSE06": 2.3, "DD-PBE0": 1.9, "HISS": -0.5, "HSE06, relaxed": 2.1}, "range_in_decades": 3.8, "H's_rate_over_D's": 0.9}, "250 °C": {"prefactor_THz": 7.9, "log10_of_the_rate_per_second": {"r²SCAN": 6.0, "HSE06": 5.3, "DD-PBE0": 5.0, "HISS": 3.3, "HSE06, relaxed": 5.2}, "range_in_decades": 2.7, "H's_rate_over_D's": 1.0}, "400 °C": {"prefactor_THz": 7.5, "log10_of_the_rate_per_second": {"r²SCAN": 7.5, "HSE06": 7.0, "DD-PBE0": 6.8, "HISS": 5.4, "HSE06, relaxed": 6.9}, "range_in_decades": 2.1, "H's_rate_over_D's": 1.0}}}]}], "note_on_the_runs": "A run of rough relaxations has up to four, with the time of all and the steps of the longest.", "run_times": ["rough r²SCAN relaxations of a search, in our DFT code, 16 runs (169 atoms): 169 to 587 s each on 8 vCPUs (AMD EPYC).", "rough r²SCAN bands, with their saddles and descents, in our DFT code, 69 runs (169 atoms): 139 to 2,334 s each on 8 vCPUs (AMD EPYC, Intel Xeon).", "r²SCAN saddle search and single point, in our DFT code, 6 runs (169 atoms): 288 to 439 s each on 8 vCPUs (AMD EPYC, AMD EPYC 9755).", "single points in HSE06, DD-PBE0, HISS, with the search for lower states, in our DFT code, 8 runs (169 atoms): 38 to 69 s each on one H200.", "HSE06 saddle search and single point, in our DFT code, 4 runs (169 atoms): 31 to 53 s each on one H200.", "r²SCAN relaxation and single point, in our DFT code, 5 runs (169 atoms): 210 to 293 s each on 8 vCPUs (AMD EPYC, AMD EPYC 9755).", "HSE06 relaxation and single point, in our DFT code, 4 runs (169 atoms): 23 to 32 s each on one H200.", "the whole cell's rough r²SCAN force constants, by finite differences, in our DFT code, 6 runs (169 atoms): 182 to 235 s each on one H200.", "a rough r²SCAN saddle and its descents, in our DFT code (169 atoms): 876 s on 4 vCPUs (Intel Xeon).", "single points in HSE06, DD-PBE0, HISS, with the search for lower states, in our DFT code, 2 runs (169 atoms): 40 to 44 s each on one H100.", "HSE06 saddle search and single point, in our DFT code (169 atoms): 29 s on one H100.", "HSE06 relaxation and single point, in our DFT code (169 atoms): 22 s on one H100.", "the whole cell's rough r²SCAN force constants, by finite differences, in our DFT code, 5 runs (169 atoms): 171 to 206 s each on one H100.", "single points in r²SCAN, HSE06, DD-PBE0, HISS, with the search for lower states, in our DFT code, 7 runs (169 atoms): 42 to 71 s each on one H100."]}